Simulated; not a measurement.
{"formula": "SrLaPt2", "space_group": "Amm2", "property": "electric field gradients and quadrupole couplings", "method": {"name": "r²SCAN", "program": "dft", "known_error": "These runs use's own PAW data, which differ from the ground state's."}, "notes": ["The gradients are for atoms at rest. Vzz is the tensor's principal value of largest size. A coupling is the size of eQVzz/h, for the isotope's tabulated quadrupole moment Q (Stone, IAEA, INDC(NDS)-0833, 2021). A site's number counts its element's sites in the structure's order.", "Spin–orbit coupling is left out, which can move the gradients at and beside Pt. In our tests it moved some heavy elements' by next to nothing, and Bi's in Bi₂Se₃ by over half."], "caution": "Some of these results are doubtful; see the notes after them.", "values": {"sites": {"Sr": {"Vzz_1e21_V_per_m2": 0.63, "asymmetry": 0.82, "isotope": "87Sr", "quadrupole_coupling_size_MHz": 4.64, "highest_NQR_line_MHz": 0.728}, "La": {"Vzz_1e21_V_per_m2": 2.88, "asymmetry": 0.94, "isotope": "139La", "quadrupole_coupling_size_MHz": 14.3, "highest_NQR_line_MHz": 2.78}, "Pt1": {"Vzz_1e21_V_per_m2": 17.8, "asymmetry": 0.46, "Vzz_axis": "along b"}, "Pt2": {"Vzz_1e21_V_per_m2": 13.6, "asymmetry": 0.91, "Vzz_axis": "along b"}}}, "structure": {"cell": {"a": 4.503, "b": 4.063, "c": 11.231}, "sites": [["Sr", "2a", 0, 0, 0], ["La", "2b", 0.5, 0, 0.2744], ["Pt", "2a", 0, 0, 0.7246], ["Pt", "2b", 0.5, 0, 0.5597]], "relaxed_in": "r²SCAN", "starting_structure": "a calculated one from the Alexandria database"}, "ground_state": {"method": "r²SCAN", "program": "dft", "energy_above_hull_meV_per_atom": 34, "magnetic_order": "none"}, "notes_on_the_results": {"notes": ["By Löwdin's projections in the DFT code, Pt1's d orbitals hold 9.09 electrons, and dxy + dx²−y² − (dxz + dyz)/2 − dz² is −0.01, with z along the axis of Vzz; Pt2's d orbitals hold 9.16 electrons, and dxy + dx²−y² − (dxz + dyz)/2 − dz² is −0.03, with z along the axis of Vzz. These counts move charge from anions to cations, so they compare only between sites with like neighbours, and to about 0.03 electron. A positive imbalance makes Vzz more positive, but uneven p orbitals, which aren't counted, often outweigh it.", "The gradient at Pt1 and Pt2 is what is left of large parts that cancel.", "At Sr and La, a coarser mesh of k-points may change the gradient by up to a quarter, or by 0.04 × 10²¹ V/m² where it is small.", "We haven't compared a gradient at Pt1 and Pt2 with measurement, so the known error doesn't cover it.", "Where the asymmetry is near 1, Vzz's sign and axis say little.", "The remaining notes are on the crystal's structure and ground state.", "The crystal lies 34 meV per atom above another structure of this formula, one built by analogy with a form of SrLaGa₂, in space group P2_1/m."]}, "run_times": {"this_property": ["r²SCAN single point with electric field gradients (4 atoms, 10,164 k-points): 2.9 min on 16 vCPUs (Intel Xeon).", "r²SCAN single point with electric field gradients on a coarser k-mesh as a check (4 atoms, 3,900 k-points): 2.3 min on 4 vCPUs (Intel Xeon).", "r²SCAN single point (4 atoms, 2,112 k-points): 51 s on 4 vCPUs (AMD EPYC).", "Together these used 59 vCPU-minutes."]}}